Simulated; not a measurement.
{"formula": "HfSiSe0.75S0.25", "space_group": "P4/nmm", "property": "random alloy", "of": {"alloy": "HfSiSe1-xSx", "x": 0.25}, "method": {"name": "r²SCAN+rVV10 on a special quasirandom cell of 60 atoms, at 0 K and without the entropy of mixing", "program": "The DFT code, and icet 4.0 for the arrangement", "known_error": "We have no test on such alloys, and in our tests on eight alloys of two metals, the mixing energy missed the measured or fitted one by 17 meV per atom on average, and by 48 in Cu–Au."}, "notes": ["Neither end member was found to have moments, and the cell was calculated without spin."], "values": {"mixing_energy_meV_per_atom": 6.4, "interaction_parameter_eV_per_shared_site": 0.102, "formation_energy_eV_per_atom": -1.167, "density_g_per_cm3": 8.6, "volume_Å3_per_atom": 17.62, "volume_above_vegards_law_percent": 0.1}, "structure": {"origin_choice": 2, "cell": {"a": 3.569, "c": 8.304}, "sites": [["Hf", "2c", 0.25, 0.25, 0.2555], ["Si", "2a", 0.75, 0.25, 0], [{"Se": 0.75, "S": 0.25}, "2c", 0.25, 0.25, 0.6244]], "relaxed_in": "r²SCAN+rVV10", "starting_structure": "one between the relaxed HfSiSe and HfSiS, both begun in the structure of HfSiSe, which is a measured one from the Crystallography Open Database"}, "ground_state": {"method": "r²SCAN+rVV10", "program": "dft", "energy_above_hull_meV_per_atom": 6}, "notes_on_the_results": {"notes": ["The mixing energy takes the end members on the cell's own k-points, and would be 6.1 meV per atom with them on their usual meshes. In our tests on small cells of metals, the k-points left errors of up to 4 meV per atom in the mixing energy.", "The structure is the supercell's average, in HfSiSe's symmetry, and the atoms lie up to 0.08 Å from its sites. A learned potential took the relaxation's first steps, and DFT finished it.", "The formation energy is relative to hcp Hf, diamond Si, orthorhombic S₈ and trigonal Se."]}, "run_times": {"this_property": ["r²SCAN+rVV10 single point, 13 runs (6 atoms): from 5 s (100 k-points, spin-polarised) to 17 s (1,250 k-points) on 4 vCPUs, summing to 2.1 min.", "r²SCAN+rVV10 single point (60 atoms, 5×5×5 k-mesh): 4.8 min on 16 vCPUs (AMD EPYC).", "r²SCAN+rVV10 relaxation, 3 runs (6 atoms): from 8 s (192 k-points, 6 steps) to 20 s (784 k-points, 7 steps) on 4 vCPUs, summing to 43 s.", "r²SCAN+rVV10 relaxation, 2 runs: 9 s (6 atoms, 864 k-points, 4 steps) and 4.2 min (60 atoms, 48 k-points, 6 steps) on 16 vCPUs (AMD EPYC).", "r²SCAN+rVV10 single point with band energies (6 atoms, 384 k-points, bands at 205 k-points): 3 s on one H100 GPU.", "r²SCAN+rVV10 single point with band energies, 6 runs (6 atoms): from 4 s (384 k-points, bands at 17 k-points) to 60 s (384 k-points, bands at 615 k-points) on 4 vCPUs, summing to 1.7 min.", "r²SCAN+rVV10 single point with band energies (6 atoms, 432 k-points, bands at 656 k-points): 9 s on 16 vCPUs (AMD EPYC).", "r²SCAN+rVV10 single point with density of states (6 atoms, 216 k-points, 1,728-point k-mesh for the density of states): 16 s on 4 vCPUs (Intel Xeon 6975P-C).", "r²SCAN+rVV10+SOC single point with density of states (6 atoms, 216 k-points, 1,728-point k-mesh for the density of states): 1.9 min on 4 vCPUs (AMD EPYC 9R45).", "r²SCAN+rVV10+SOC single point with band energies (6 atoms, 216 k-points, bands at 12 k-points): 21 s on 4 vCPUs (Intel Xeon 6975P-C).", "The learned potential PET-MAD, first guess at the structure, which DFT may not use (6 atoms): 11 s on 4 vCPUs (Intel Xeon).", "The learned potential PET-MAD, relaxations of the shaken end members, with the choice of their supercell, 2 runs: 27 s (60 atoms) and 46 s (120 atoms) on 4 vCPUs (AMD EPYC).", "HSE06 single point with band energies, 2 runs (6 atoms, bands at 7 k-points): 14 s (144 k-points) and 15 s (128 k-points) on 16 vCPUs (AMD EPYC).", "icet and the learned potential PET-MAD, search for a special quasirandom structure, and its relaxation to start DFT from (60 atoms): 34 s on 4 vCPUs (AMD EPYC).", "Together these used 3.2 vCPU-hours and 3 s of an H100.", "Of these, the runs added for a random alloy's supercell (methods run: r²SCAN+rVV10, a learned potential, HSE06) used 3.0 vCPU-hours and 3 s of an H100.", "A calculation may also rest on runs that weren't added for it.", "Its runs, timed or not, include those on its pure end members."]}}